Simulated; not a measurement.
{"formula": "MnAlSiO5", "space_group": "Pnnm", "property": "magnetic ground state among collinear orders", "method": {"name": "r²SCAN+U (U = 1.7 eV on Mn)", "program": "dft", "known_error": "On oxides and halides with a U in our tests, it told rightly whether a magnet has a net moment or is an antiferromagnet in 158 of 184, missed measured ordered moments by 0.3 μB on average, and gave an order to 10 of 11 that really have none. Its competing phases and elements may have used one too. Put on one zero, their energies agreed within 0.13 meV per atom in nine of ten, but about one magnetic run in fifty ended in another state."}, "notes": ["The moments are spins alone, and a site's is that within a sphere whose radius is about 0.4 of its atom's shortest bond.", "A label such as O4 counts that element's sites, in the structure's order.", "In our tests on oxides, the gap in r²SCAN with a U missed measured ones by 0.5 eV on average, and was about as often too wide as too narrow."], "caution": "Some of these results are doubtful; see the notes after them.", "values": {"magnetic_order": "antiferromagnetic", "kind_of_order_is_decided_in_this_method": true, "net_moment_μB_per_formula_unit": 0.0, "site_moments_μB": {"Mn": [3.26, -3.26], "O4": [0.03, -0.03]}, "list_of_orders": [{"order": "the ground state's order (spins opposed in all of the Mn–Mn pairs at 2.77 Å, all at 2.90 Å, none at 5.66 Å and all at 5.70 Å)", "energy_meV_per_magnetic_atom": -52}, {"order": "spins opposed in all of the Mn–Mn pairs at 2.77 Å, all at 2.90 Å, none at 5.66 Å and half at 5.70 Å", "energy_meV_per_magnetic_atom": -48}, {"order": "spins opposed in all of the Mn–Mn pairs at 2.77 Å, all at 2.90 Å, none at 5.66 Å and none at 5.70 Å", "energy_meV_per_magnetic_atom": -43}, {"order": "spins opposed in all of the Mn–Mn pairs at 2.77 Å, none at 2.90 Å, all at 5.66 Å and half at 5.70 Å", "energy_meV_per_magnetic_atom": -35}, {"order": "parallel spins", "energy_meV_per_magnetic_atom": 0}]}, "structure": {"cell": {"a": 8.027, "b": 8.114, "c": 5.65}, "sites": [["Mn", "4e", 0, 0, 0.2434], ["Al", "4g", 0.1233, 0.3637, 0], ["Si", "4g", 0.2511, 0.7444, 0], ["O", "4g", 0.0736, 0.1388, 0], ["O", "4g", 0.1052, 0.6012, 0], ["O", "4g", 0.4257, 0.6386, 0], ["O", "8h", 0.2489, 0.8557, 0.2382]], "relaxed_in": "r²SCAN+U (U = 1.7 eV on Mn)", "starting_structure": "a calculated one from the Materials Project"}, "ground_state": {"method": "r²SCAN+U", "program": "dft", "energy_above_hull_meV_per_atom": 0}, "notes_on_the_results": {"notes": ["By their coarse meshes of k-points, the list's energies can be several meV off.", "Spins are opposed in all of the Mn–Mn pairs at 2.75 Å and in all at 2.90 Å. The spins form alternating (011) layers, 2.4 Å apart.", "This is the lowest state found from nine collinear starts. The list's distances and energies, per Mn, are from rougher runs with fewer k-points, on the structure relaxed from parallel spins. With the two compared states relaxed and with the full k-points, this state lies 53 meV per Mn below parallel spins. The list leaves out further states, from −22 up.", "The electrons with a U may settle in several states, and this is the lowest that a search found in this cell."]}}